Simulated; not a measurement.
{"formula": "Y3MnPd12", "space_group": "P4/mmm", "property": "electric field gradients and quadrupole couplings", "method": {"name": "r²SCAN", "program": "our DFT code", "known_error": "In our tests on 74 crystals, none a known magnet or with a U, 83 quadrupole couplings lay typically 10% from the measured ones, but small ones can be far off, and in four salts with nearly degenerate d orbitals Fe's Mössbauer splittings were mostly 1.6 to 3 times too large."}, "notes": ["The gradients are for atoms at rest. Vzz is the tensor's principal value of largest size. A coupling is the size of eQVzz/h, for the isotope's tabulated quadrupole moment Q (Stone, IAEA, INDC(NDS)-0833, 2021). A site's number counts its element's sites in the structure's order.", "The gradients are those of the magnetic state, whose order, uneven filling of the orbitals or slight distortion can give a site a gradient or an asymmetry that the structure's symmetry forbids. Where it makes a site's atoms differ, the largest is given. An NQR line leaves out the hyperfine field of that order, which would split it.", "The remaining notes are on the crystal's structure and ground state.", "r²SCAN can give a metal moments that are too large, or that the real one lacks, and can choose the wrong order."], "caution": "Some of these results are doubtful; see the notes after them.", "structure": {"cell": {"a": 4.069, "c": 16.053}, "sites": [["Y", "1a", 0, 0, 0], ["Y", "2g", 0, 0, 0.2569], ["Mn", "1b", 0, 0, 0.5], ["Pd", "1c", 0.5, 0.5, 0], ["Pd", "1d", 0.5, 0.5, 0.5], ["Pd", "2h", 0.5, 0.5, 0.2563], ["Pd", "4i", 0, 0.5, 0.1282], ["Pd", "4i", 0, 0.5, 0.3852]], "relaxed_in": "r²SCAN", "starting_structure": "a calculated one from the Alexandria database"}, "values": {"sites": {"Y1": {"Vzz_1e21_V_per_m2": 0.19, "asymmetry": 0.0}, "Y2": {"Vzz_1e21_V_per_m2": null}, "Mn": {"Vzz_1e21_V_per_m2": -0.42, "asymmetry": 0.0, "Vzz_axis": "along c", "isotope": "55Mn", "quadrupole_coupling_size_MHz": 3.38, "highest_NQR_line_MHz": 1.01}, "Pd1": {"Vzz_1e21_V_per_m2": -10.3, "asymmetry": 0.0, "isotope": "105Pd", "quadrupole_coupling_size_MHz": 165, "highest_NQR_line_MHz": 49.5}, "Pd2": {"Vzz_1e21_V_per_m2": -1.66, "asymmetry": 0.0, "isotope": "105Pd", "quadrupole_coupling_size_MHz": 26.5, "highest_NQR_line_MHz": 7.94}, "Pd3": {"Vzz_1e21_V_per_m2": -10.9, "asymmetry": 0.0, "isotope": "105Pd", "quadrupole_coupling_size_MHz": 174, "highest_NQR_line_MHz": 52.2}, "Pd4": {"Vzz_1e21_V_per_m2": -10.4, "asymmetry": 0.14, "isotope": "105Pd", "quadrupole_coupling_size_MHz": 166, "highest_NQR_line_MHz": 49.5}, "Pd5": {"Vzz_1e21_V_per_m2": -6.71, "asymmetry": 0.1, "isotope": "105Pd", "quadrupole_coupling_size_MHz": 107, "highest_NQR_line_MHz": 32.1}}}, "ground_state": {"method": "r²SCAN", "program": "our DFT code", "energy_above_hull_meV_per_atom": 15, "magnetic_order": "antiferromagnetic", "kind_of_order_is_decided_in_this_method": false}, "notes_on_the_results": {"notes": ["In 10²¹ V/m², Vzz comes out as −0.1 (asymmetry 0.00) at Y2. That isn't given as a value, since it changes much with the k-points.", "By Löwdin's projections, Mn's d orbitals hold 5.40 electrons, and dxy + dx²−y² − (dxz + dyz)/2 − dz² is 0.00, with z along the axis of Vzz. These counts move charge from anions to cations, so they compare only between sites with like neighbours, and to about 0.03 electron. A positive imbalance makes Vzz more positive, but uneven p orbitals, which aren't counted, often outweigh it.", "The gradient at Pd1, Pd2, Pd3, Pd4 and Pd5 is what is left of large parts that cancel. In our repeats of gradients over 0.3 × 10²¹ V/m² that passed our other checks, our DFT code's and VASP's sizes differed by over a quarter at 3 of 36 sites of Pd and 12 of 55 of Pt.", "At Y1, Pd1, Pd2, Pd3, Pd4 and Pd5, a coarser mesh of k-points may change the gradient by up to a quarter, or by 0.04 × 10²¹ V/m² where it is small.", "The remaining notes are on the crystal's structure and ground state.", "The magnetic order is undecided, since the lowest states are too close to rank with confidence."]}, "run_times": {"this_property": ["Our DFT code, r²SCAN single point with electric field gradients, 2 runs (32 atoms, spin-polarised): 33 s (98 k-points) and 76 s (196 k-points) on 16 vCPUs (AMD EPYC).", "Our DFT code, r²SCAN single point (32 atoms, 512 k-points, spin-polarised): 3.5 min on 16 vCPUs (AMD EPYC).", "Together these used 85 vCPU-minutes."]}}